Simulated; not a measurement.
{"series": "A radical breaks one of a surface atom's bonds (the etchant: Cl; the surface: Si(110), with one F on each top Si atom; the site: 1; the atom's end groups at first: F; the atom that the radical attacks: the reacting one; the kind of bond: one to the solid; the earlier steps' gas: F₂)", "what_changes": "the number of earlier steps on that atom", "about": "These values are gathered from the members' own records, and the series may have further members that aren't given here. A pair of members is compared in the methods that have both. The methods disagree on it if two put it in opposite orders, each by more than any stated margin, and it's otherwise too close to tell if one is within that margin. Signs are counted likewise. A percentage is null where the mean size is within the margin. Agreement between methods doesn't show that they're right.", "quantities": [{"quantity": "the reaction energy, in eV", "methods_and_checks": [{"for": ["1, (*Si)(*SiF)SiF₂, bond to *SiF (a chain bond)"], "about": "Plane-wave PAW DFT on slabs in the DFT code, with no zero-point terms. A learned potential proposed the structures, r²SCAN+rVV10 converged them, and any other method is a single point on those. For five abstractions of H from silanes and germane by H or Br atoms in the gas, whose measured activation energies are 0.03 to 0.22 eV, r²SCAN+rVV10 and HSE06-D3(BJ) gave no barrier, and CCSD(T) on r²SCAN+rVV10's paths was 67% too low, so all missed our mark. The highest step of one atom's removal didn't predict the measured activation energies of eight whole etches of Si and SiO₂, and missed our mark. Three of those, all by halogens or their atoms, had a stage for which no path to a stable product was found, and the other five were off by 0.8 eV on average (about 80%). RPBE has no dispersion term, so can put a state that dispersion binds, as it does a large adsorbed molecule, far too high. The methods' agreement is therefore also counted without it."}, {"for": ["2, (*Si)SiF₃, bond to *Si (a back bond)"], "about": "Plane-wave PAW DFT on slabs in the DFT code, with no zero-point terms. A learned potential proposed the structures, r²SCAN+rVV10 converged them, and any other method is a single point on those. For five abstractions of H from silanes and germane by H or Br atoms in the gas, whose measured activation energies are 0.03 to 0.22 eV, r²SCAN+rVV10 and HSE06-D3(BJ) gave no barrier, and CCSD(T) on r²SCAN+rVV10's paths was 67% too low, so all missed our mark. The highest step of one atom's removal didn't predict the measured activation energies of eight whole etches of Si and SiO₂, and missed our mark. Three of those, all by halogens or their atoms, had a stage for which no path to a stable product was found, and the other five were off by 0.8 eV on average (about 80%). RPBE has no dispersion term, so can put a state that dispersion binds, as it does a large adsorbed molecule, far too high. The methods' agreement is therefore also counted without it. A value “on a cluster” is a hybrid's on the slab, corrected to the named method on a cluster that is cut from it, and so isn't independent of that hybrid's."}], "members": [{"member": "1, (*Si)(*SiF)SiF₂, bond to *SiF (a chain bond)", "note": "Its own record lists a doubt. Earlier steps pressed their atoms into a tight place, and the value includes the relief of any strain there.", "r²SCAN+rVV10": -1.88, "HSE06-D3(BJ)": -1.79, "rev-vdW-DF2": -1.76, "RPBE": -1.11}, {"member": "2, (*Si)SiF₃, bond to *Si (a back bond)", "note": "Its own record lists a doubt. Earlier steps left its group in a pit, and the value includes the relief of any strain there.", "r²SCAN+rVV10": -3.28, "HSE06-D3(BJ)": -3.39, "rev-vdW-DF2": -3.44, "RPBE": -4.63}], "agreement": {"margin": 0.03, "all methods but RPBE": {"on_each_member's_sign": {"agree": 2, "disagree": 0}, "on_each_pair's_order": {"agree": 1, "disagree": 0}}, "all methods": {"on_each_member's_sign": {"agree": 2, "disagree": 0}, "on_each_pair's_order": {"agree": 1, "disagree": 0}}, "HSE06-D3(BJ) against r²SCAN+rVV10": {"on_each_member's_sign": {"agree": 2, "disagree": 0}, "on_each_pair's_order": {"agree": 1, "disagree": 0}, "mean_difference": -0.01, "mean_absolute_difference_as_percent_of_the_mean_size": 3.9, "mean_absolute_difference_in_changes_between_members_as_percent_of_their_mean_size": 14.3}, "rev-vdW-DF2 against r²SCAN+rVV10": {"on_each_member's_sign": {"agree": 2, "disagree": 0}, "on_each_pair's_order": {"agree": 1, "disagree": 0}, "mean_difference": -0.02, "mean_absolute_difference_as_percent_of_the_mean_size": 5.4, "mean_absolute_difference_in_changes_between_members_as_percent_of_their_mean_size": 20.0}, "RPBE against r²SCAN+rVV10": {"on_each_member's_sign": {"agree": 2, "disagree": 0}, "on_each_pair's_order": {"agree": 1, "disagree": 0}, "mean_difference": -0.29, "mean_absolute_difference_as_percent_of_the_mean_size": 41.1, "mean_absolute_difference_in_changes_between_members_as_percent_of_their_mean_size": 151.4}}}]}